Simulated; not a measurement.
{"formula": "MgNi4P2", "space_group": "P4_2/mnm", "property": "relaxed structure and formation energy", "method": {"name": "r²SCAN", "program": "dft", "known_error": "On compounds other than oxides and halides in our tests, it missed measured formation enthalpies by 0.06 eV per atom and volumes by 1.6% on average. Its competing phases and elements may have used any of our builds. Put on one zero, their energies agreed within 0.13 meV per atom in nine of ten, but about one magnetic run in fifty ended in another state."}, "notes": ["A learned potential took the relaxation's first steps, and DFT finished it. No distortion of lower symmetry was looked for, except any that an order of spins or orbitals brings, so the crystal may be unstable against one.", "The hull is built from a list of measured and predicted phases of these elements, in the same method. Most of those were relaxed by a learned potential and then loosely by DFT, which in a few left the potential's cell as it was.", "In our tests the cohesive energies of 22 transition metals missed by 0.4 eV per atom on average, and a compound carries its elements' errors in proportion.", "The states at the Fermi level are averaged over about 0.1 eV.", "The formation energy is relative to hcp Mg, ferromagnetic fcc Ni and black P (measured enthalpies usually start from red P or else from white P, which lies higher).", "Our list of phases has no other structure of this formula, so none was compared."], "values": {"formation_energy_eV_per_atom": -0.569, "energy_above_hull_meV_per_atom": 0, "cohesive_energy_eV_per_atom": 4.44, "band_gap_eV": 0.0, "states_at_fermi_level_per_eV_per_atom": 0.45, "unenhanced_sommerfeld_coefficient_mJ_per_K2_per_mol_of_atoms": 1.06, "density_g_per_cm3": 6.33, "volume_Å3_per_atom": 12.03, "magnetic_order": "none", "dimensions_of_bonding": 3, "is_polar": false, "nearest_neighbours_Å": {"Ni–P": 2.21, "Mg–P": 2.65}, "neighbours": {"Mg": "6 P (2 at 2.65 and 4 at 2.86 Å) [MgP₆ octahedron, angles 75 to 105°]", "Ni": "3 P (1 at 2.21 and 2 at 2.24 Å) and 6 Ni (1 at 2.48, 4 at 2.56 and 1 at 2.66 Å)", "P": "6 Ni (2 at 2.21 and 4 at 2.24 Å) and 3 Mg (1 at 2.65 and 2 at 2.86 Å)"}, "shortest_distances_of_other_pairs_Å": {"Mg–Ni": 2.89, "Mg–Mg": 3.46}, "lowest_mixture_of_other_formulas": [{"formula": "Mg2Ni7P4", "space_group": "Pmn2_1", "share_of_atoms": 0.782, "formation_energy_eV_per_atom": -0.593, "structure_is_by_analogy": true}, {"formula": "Mg3Ni20P6", "space_group": "Fm-3m", "share_of_atoms": 0.218, "formation_energy_eV_per_atom": -0.476, "structure_is_from": "the Materials Project"}], "energy_above_that_mixture_meV_per_atom": -2}, "structure": {"cell": {"a": 6.974, "c": 3.462}, "sites": [["Mg", "2a", 0, 0, 0], ["Ni", "8i", 0.1764, 0.5724, 0], ["P", "4f", 0.2692, 0.2692, 0]], "relaxed_in": "r²SCAN", "before_relaxation": {"source": "a calculated one, made by putting other elements into a structure from the Materials Project or the Crystallography Open Database and relaxing it with the learned potential PET-OMat", "space_group": "P4_2/mnm", "cell": {"a": 7.063, "c": 3.444}, "sites": [["Mg", "2a", 0, 0, 0], ["Ni", "8i", 0.1774, 0.5712, 0], ["P", "4f", 0.2696, 0.2696, 0]]}}, "notes_on_the_results": {"notes": ["Through its 6 P, Mg shares edges with 2 Mg and 12 Ni, and corners with 8 Mg (Mg–P–Mg 143°) and 12 Ni. Through its 3 P, Ni shares edges with 3 Mg and 1 Ni, and corners with 3 Mg and 13 Ni (Ni–P–Ni 70 to 143°).", "The relaxed crystal is itself among the listed phases, one from Alexandria.", "No lower state came from starting with parallel spins."]}, "run_times": {"relaxation_and_ground_state": ["The learned potential PET-OMat, first guess at the structure, which DFT may not use (14 atoms): 10 s on 4 vCPUs (AMD EPYC).", "r²SCAN single point, 5 runs (14 atoms): from 10 s (180 k-points, light settings) to 22 s (504 k-points) on 4 vCPUs (AMD EPYC), summing to 79 s.", "r²SCAN relaxation, 2 runs (14 atoms): 10 s (216 k-points, 6 steps) and 12 s (504 k-points, 4 steps) on 16 vCPUs (AMD EPYC).", "r²SCAN single point with band energies (14 atoms, 252 k-points, bands at 148 k-points): 11 s on 16 vCPUs (AMD EPYC).", "Together these used 15 vCPU-minutes."]}}